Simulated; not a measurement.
{"material": "amorphous Hf₀.₉Mg₀.₁O₁.₉ on InSb", "family": "amorphous insulators on silicon, germanium and other cubic channels", "design": {"channel": "InSb", "host": "Hf", "guest": "Mg", "share": 0.1, "nitrogen": 0}, "what": "one periodic stack of amorphous Hf₀.₉Mg₀.₁O₁.₉ and InSb(001), with two interfaces", "formula": "Hf55In48Mg6O128Sb40", "method": "A stack is periodic, with two abrupt interfaces on InSb(001), and has no native oxide, interlayer, hydrogen or fixed charge. Both of the channel's faces end in In. The insulator has just enough extra anions to take the electrons of the faces' cut bonds. The insulator was melted and quenched between the faces by the learned potential PET-MAD, with every mass set to 25 u, under restraints that keep the channel whole, its back bonds free of anions, the anions apart and the film unpolarised. Then r²SCAN relaxed it for up to about eight steps at one k-point, with the channel's inner planes held, and lined up the two sides by the potentials at their atoms. The insulator's edges are medians over 6 cells of the glass alone, which PET-MAD quenched and r²SCAN relaxed. They are from PBE0 with 1/ε∞ of exact exchange, in one snapshot of PET-MAD's zero-point and 300 K vibrations. The channel's edges are HSE06's at r²SCAN's lattice, with the valence edge raised as spin–orbit coupling raises r²SCAN's. The code is our DFT code, but for the channel's lattice and spin–orbit shift and the glass's ε∞, which are VASP's.", "check_against_measurements": {"summary": "This method failed its check, against internal photoemission from one group on 12 channels and photoemission from seven groups on silicon. Between channels, a change in the insulator's conduction edge over the channel's valence edge was 0.68 eV off (root mean square), where 0.5 was allowed and predicting no change gives 0.70. A change of insulator was 0.69 eV off for electrons, against 0.64, and 0.87 for holes, against 0.92. Without silica, both were about twice as far off as predicting no change. Against internal photoemission, the conduction edges of insulators other than silica lay 0.5 eV too low on silicon, on average, and 0.5 eV too high on germanium. Barriers for holes were 0.7 eV too high on average, and Al₂O₃'s and HfO₂'s on silicon 0.9 to 2.3 eV too high. Nine of the alloy channels weren't compared, SiGe among them. The channel's gap, which the barrier for electrons subtracts, is unchecked, as are the density, the permittivity and the bonds.", "properties": {}}, "caveats": ["The potential feels no long-range field, and it sets where the ions near the interface end up, and so the interface's dipole. Melting eight pairs again in r²SCAN moved their mean barriers by up to 0.7 eV, and the standard errors leave that out.", "A stack has a gap if r²SCAN gives it over 0.3 eV at its one k-point. The others are averaged in, and the mean is unsound if they are the majority.", "By our own rule, a cell is partly crystallised if its cations' strongest Bragg peak is over half a perfect crystal's. Glassy ones have 0.15 to 0.4 of it, and some lie between.", "The hybrid's gaps of these glasses can miss those of real films by about 2 eV either way. Silica's is 9.9 eV against a measured 8.9 (Afanas'ev and Stesmans, 2000)."], "caution": "Some of these results are doubtful; see the notes after them.", "this_stack": {"electron_barrier_ev": 2.824, "hole_barrier_ev": 3.152, "r2scan_gap_at_one_k_point_ev": 0.867}, "mean_of_all_stacks": {"electron_barrier_ev": 3.04, "hole_barrier_ev": 2.935, "percent_with_a_gap": 100.0}, "partly_crystallised": false, "strongest_bragg_peak_of_the_cations": 0.225, "mean_atom_of_the_channel_faces": {"bonds_to_insulator_anions": 2.5, "bonds_to_insulator_cations": 0.125, "bonds_along_the_face": 0.0, "share_with_under_four_bonds": 0.062}, "largest_force_left_ev_angstrom": 0.214, "quench_ps": 13.8, "structure_from_learned_potential": {"lattice_angstrom": [[13.113, 0.0, 0.0], [0.0, 13.113, 0.0], [0.0, 0.0, 32.747]], "sites_fractional": [["In", 0.0032, 0.9777, 0.4852], ["In", 0.2293, 0.2155, 0.4871], ["In", 0.9438, 0.4899, 0.5301], ["In", 0.2738, 0.7637, 0.5017], ["In", 0.567, 0.0231, 0.4898], ["In", 0.7727, 0.2512, 0.5131], ["In", 0.5259, 0.5109, 0.5098], ["In", 0.7809, 0.7649, 0.4951], ["Sb", 0.1143, 0.3862, 0.4617], ["Sb", 0.3957, 0.1179, 0.4494], ["Sb", 0.1376, 0.8527, 0.4435], ["Sb", 0.3918, 0.6243, 0.4551], ["Sb", 0.6354, 0.3702, 0.4583], ["Sb", 0.8849, 0.1358, 0.452], ["Sb", 0.6447, 0.8683, 0.4415], ["Sb", 0.8834, 0.6056, 0.4548], ["In", 0.0091, 0.2601, 0.4023], ["In", 0.2555, 0.0002, 0.4008], ["In", 0.9935, 0.7367, 0.4002], ["In", 0.2486, 0.4977, 0.4052], ["In", 0.508, 0.2572, 0.4014], ["In", 0.7621, 0.013, 0.3997], ["In", 0.5005, 0.7507, 0.3992], ["In", 0.7485, 0.4969, 0.4025], ["Sb", 0.125, 0.125, 0.3504], ["Sb", 0.375, 0.375, 0.3504], ["Sb", 0.125, 0.625, 0.3504], ["Sb", 0.375, 0.875, 0.3504], ["Sb", 0.625, 0.125, 0.3504], ["Sb", 0.875, 0.375, 0.3504], ["Sb", 0.625, 0.625, 0.3504], ["Sb", 0.875, 0.875, 0.3504], ["In", 0.0, 0.0, 0.3003], ["In", 0.25, 0.25, 0.3003], ["In", 0.0, 0.5, 0.3003], ["In", 0.25, 0.75, 0.3003], ["In", 0.5, 0.0, 0.3003], ["In", 0.75, 0.25, 0.3003], ["In", 0.5, 0.5, 0.3003], ["In", 0.75, 0.75, 0.3003], ["Sb", 0.125, 0.375, 0.2503], ["Sb", 0.375, 0.125, 0.2503], ["Sb", 0.125, 0.875, 0.2503], ["Sb", 0.375, 0.625, 0.2503], ["Sb", 0.625, 0.375, 0.2503], ["Sb", 0.875, 0.125, 0.2503], ["Sb", 0.625, 0.875, 0.2503], ["Sb", 0.875, 0.625, 0.2503], ["In", 0.0, 0.25, 0.2002], ["In", 0.25, 0.0, 0.2002], ["In", 0.0, 0.75, 0.2002], ["In", 0.25, 0.5, 0.2002], ["In", 0.5, 0.25, 0.2002], ["In", 0.75, 0.0, 0.2002], ["In", 0.5, 0.75, 0.2002], ["In", 0.75, 0.5, 0.2002], ["Sb", 0.125, 0.125, 0.1502], ["Sb", 0.375, 0.375, 0.1502], ["Sb", 0.125, 0.625, 0.1502], ["Sb", 0.375, 0.875, 0.1502], ["Sb", 0.625, 0.125, 0.1502], ["Sb", 0.875, 0.375, 0.1502], ["Sb", 0.625, 0.625, 0.1502], ["Sb", 0.875, 0.875, 0.1502], ["In", 0.9984, 0.0061, 0.0984], ["In", 0.246, 0.2516, 0.101], ["In", 0.999, 0.4962, 0.0999], ["In", 0.2512, 0.7529, 0.0989], ["In", 0.4954, 0.0021, 0.1], ["In", 0.7558, 0.2489, 0.0995], ["In", 0.4951, 0.508, 0.0991], ["In", 0.7531, 0.7444, 0.0997], ["Sb", 0.1089, 0.3561, 0.0504], ["Sb", 0.3666, 0.1241, 0.0493], ["Sb", 0.1342, 0.8908, 0.0488], ["Sb", 0.392, 0.6505, 0.0496], ["Sb", 0.6257, 0.3785, 0.0526], ["Sb", 0.8787, 0.1326, 0.0458], ["Sb", 0.5962, 0.8483, 0.0517], ["Sb", 0.8784, 0.6213, 0.0479], ["In", 0.0191, 0.2251, 0.9805], ["In", 0.2518, 0.0144, 0.9876], ["In", 0.044, 0.7287, 0.005], ["In", 0.2465, 0.5014, 0.0237], ["In", 0.4631, 0.2874, 0.0099], ["In", 0.7669, 0.9476, 0.0207], ["In", 0.5963, 0.7677, 0.9684], ["In", 0.7136, 0.525, 0.9998], ["Hf", 0.6249, 0.7683, 0.851], ["O", 0.6794, 0.7299, 0.9099], ["O", 0.9789, 0.4886, 0.8888], ["O", 0.8412, 0.5403, 0.697], ["O", 0.6714, 0.1215, 0.517], ["Mg", 0.1654, 0.9951, 0.8202], ["Hf", 0.8038, 0.875, 0.6343], ["O", 0.6347, 0.1462, 0.6794], ["O", 0.4373, 0.7925, 0.9505], ["O", 0.0247, 0.8152, 0.8449], ["Hf", 0.3407, 0.5676, 0.6835], ["O", 0.4682, 0.2575, 0.8522], ["O", 0.6081, 0.8345, 0.6982], ["O", 0.8133, 0.3075, 0.8989], ["O", 0.0441, 0.52, 0.5847], ["Hf", 0.659, 0.316, 0.8983], ["O", 0.8587, 0.3659, 0.5475], ["O", 0.4712, 0.8396, 0.8577], ["Mg", 0.9272, 0.898, 0.5633], ["O", 0.2305, 0.4115, 0.5856], ["O", 0.374, 0.0414, 0.9409], ["Hf", 0.8709, 0.8581, 0.8393], ["O", 0.6047, 0.9549, 0.5465], ["Hf", 0.3495, 0.7859, 0.5918], ["O", 0.5905, 0.5763, 0.6327], ["O", 0.8784, 0.2162, 0.8167], ["O", 0.1283, 0.0537, 0.7675], ["O", 0.8809, 0.0876, 0.7494], ["Hf", 0.5653, 0.2177, 0.8035], ["O", 0.8132, 0.8717, 0.781], ["O", 0.6495, 0.3492, 0.6345], ["O", 0.5642, 0.1221, 0.6012], ["O", 0.6025, 0.6054, 0.9659], ["Hf", 0.3447, 0.8579, 0.8189], ["Hf", 0.3561, 0.4321, 0.9409], ["O", 0.6549, 0.9383, 0.626], ["O", 0.4418, 0.687, 0.6984], ["O", 0.6551, 0.0956, 0.8221], ["O", 0.675, 0.2379, 0.7596], ["O", 0.5976, 0.1812, 0.9109], ["Hf", 0.0475, 0.4686, 0.8338], ["O", 0.705, 0.4262, 0.9426], ["O", 0.1889, 0.6521, 0.9982], ["O", 0.8929, 0.0091, 0.8268], ["Hf", 0.2462, 0.3, 0.8436], ["Hf", 0.4525, 0.3638, 0.7388], ["O", 0.3411, 0.661, 0.6315], ["Hf", 0.7128, 0.8, 0.7433], ["O", 0.7976, 0.9886, 0.679], ["Hf", 0.1932, 0.0189, 0.5491], ["O", 0.814, 0.781, 0.6937], ["Hf", 0.9961, 0.135, 0.7891], ["O", 0.7014, 0.911, 0.8487], ["Hf", 0.5367, 0.4382, 0.6103], ["Hf", 0.1036, 0.4219, 0.629], ["O", 0.154, 0.1281, 0.9614], ["O", 0.4311, 0.4916, 0.5629], ["Hf", 0.906, 0.0019, 0.9264], ["O", 0.629, 0.4993, 0.5606], ["O", 0.3395, 0.3862, 0.8018], ["O", 0.9795, 0.3679, 0.9533], ["Hf", 0.1658, 0.3227, 0.74], ["O", 0.4862, 0.0431, 0.8753], ["O", 0.239, 0.859, 0.9503], ["Hf", 0.2945, 0.712, 0.9607], ["O", 0.2156, 0.4278, 0.9551], ["O", 0.0056, 0.1636, 0.6781], ["O", 0.2621, 0.7791, 0.8597], ["Hf", 0.829, 0.5783, 0.8196], ["O", 0.1075, 0.3338, 0.8618], ["Hf", 0.9467, 0.0158, 0.6938], ["Hf", 0.8649, 0.4408, 0.9222], ["O", 0.6781, 0.3014, 0.8375], ["O", 0.0532, 0.9597, 0.9185], ["O", 0.9966, 0.9153, 0.7341], ["O", 0.3791, 0.5658, 0.8289], ["O", 0.6087, 0.7534, 0.7878], ["O", 0.6725, 0.9661, 0.7455], ["O", 0.8143, 0.975, 0.5864], ["O", 0.8098, 0.2614, 0.6644], ["Mg", 0.133, 0.6619, 0.691], ["O", 0.4816, 0.0269, 0.6746], ["Hf", 0.9067, 0.6696, 0.7098], ["O", 0.1977, 0.6309, 0.8099], ["Hf", 0.6906, 0.0715, 0.5763], ["O", 0.9065, 0.4304, 0.8122], ["O", 0.8909, 0.8707, 0.5077], ["O", 0.2006, 0.5365, 0.6502], ["O", 0.7915, 0.4939, 0.6156], ["O", 0.1578, 0.2724, 0.627], ["O", 0.5802, 0.6222, 0.8567], ["Hf", 0.9424, 0.2999, 0.6933], ["Hf", 0.5709, 0.7113, 0.6618], ["Hf", 0.6468, 0.0341, 0.8822], ["O", 0.391, 0.4297, 0.0006], ["O", 0.8573, 0.8686, 0.9007], ["O", 0.8691, 0.6149, 0.5589], ["Hf", 0.1395, 0.8369, 0.9016], ["O", 0.7661, 0.2105, 0.5781], ["O", 0.0824, 0.3824, 0.6932], ["O", 0.6081, 0.4237, 0.7169], ["Hf", 0.9872, 0.6653, 0.6011], ["O", 0.8859, 0.7791, 0.5987], ["O", 0.1676, 0.5153, 0.8719], ["Hf", 0.4453, 0.9206, 0.9139], ["Hf", 0.6759, 0.287, 0.6956], ["O", 0.2848, 0.8873, 0.6301], ["O", 0.1483, 0.4356, 0.7846], ["O", 0.9653, 0.9207, 0.6439], ["O", 0.3005, 0.4083, 0.7236], ["O", 0.4871, 0.8055, 0.6264], ["Hf", 0.4253, 0.1703, 0.9025], ["O", 0.2744, 0.8866, 0.5461], ["O", 0.498, 0.2818, 0.6916], ["O", 0.7721, 0.5168, 0.8725], ["Hf", 0.308, 0.5445, 0.5913], ["Hf", 0.7201, 0.5217, 0.7305], ["Hf", 0.2994, 0.2697, 0.5951], ["Hf", 0.2694, 0.6205, 0.8709], ["O", 0.2673, 0.1745, 0.5508], ["O", 0.7867, 0.0793, 0.9004], ["O", 0.679, 0.7256, 0.5438], ["Mg", 0.368, 0.9382, 0.6737], ["O", 0.5325, 0.3742, 0.7917], ["O", 0.2224, 0.2265, 0.7902], ["O", 0.3534, 0.5894, 0.9252], ["O", 0.5909, 0.9307, 0.9267], ["Hf", 0.791, 0.331, 0.7932], ["O", 0.7287, 0.4835, 0.7892], ["O", 0.0008, 0.6449, 0.6611], ["O", 0.0382, 0.6925, 0.7423], ["O", 0.2268, 0.1953, 0.7123], ["Hf", 0.6513, 0.5661, 0.9068], ["Mg", 0.8797, 0.1892, 0.8761], ["O", 0.3947, 0.7696, 0.7763], ["O", 0.8074, 0.657, 0.7613], ["Hf", 0.7246, 0.6052, 0.5866], ["O", 0.2782, 0.6681, 0.5565], ["O", 0.9815, 0.1449, 0.9188], ["Hf", 0.2809, 0.5232, 0.7775], ["O", 0.8171, 0.5868, 0.9453], ["O", 0.1592, 0.0416, 0.6093], ["O", 0.1858, 0.6916, 0.9175], ["Hf", 0.4949, 0.6727, 0.7554], ["Hf", 0.1323, 0.0928, 0.9004], ["O", 0.8851, 0.9699, 0.9815], ["O", 0.0229, 0.2588, 0.7529], ["O", 0.3199, 0.0064, 0.8051], ["O", 0.098, 0.7672, 0.5992], ["O", 0.4356, 0.2002, 0.765], ["O", 0.9841, 0.613, 0.8188], ["Hf", 0.123, 0.8909, 0.6339], ["O", 0.5542, 0.437, 0.8917], ["O", 0.4312, 0.532, 0.7477], ["O", 0.1518, 0.0776, 0.4955], ["Hf", 0.0852, 0.7242, 0.7984], ["O", 0.056, 0.9584, 0.5486], ["O", 0.692, 0.744, 0.622], ["O", 0.9565, 0.3621, 0.6347], ["Hf", 0.6327, 0.9934, 0.6842], ["O", 0.1832, 0.8512, 0.7885], ["O", 0.2083, 0.9647, 0.8764], ["O", 0.631, 0.6484, 0.7202], ["O", 0.816, 0.3539, 0.7316], ["O", 0.9903, 0.7558, 0.9458], ["Hf", 0.1668, 0.1402, 0.6584], ["O", 0.1139, 0.0061, 0.6821], ["O", 0.2412, 0.6087, 0.7276], ["O", 0.271, 0.1815, 0.8826], ["Hf", 0.5914, 0.8271, 0.5761], ["Hf", 0.1483, 0.9163, 0.7319], ["O", 0.3243, 0.1595, 0.639], ["O", 0.3402, 0.3933, 0.8802], ["Hf", 0.4583, 0.4311, 0.8412], ["Mg", 0.0993, 0.4266, 0.9185], ["O", 0.4258, 0.282, 0.9456], ["O", 0.1557, 0.8107, 0.686], ["O", 0.0745, 0.109, 0.8432], ["Hf", 0.7697, 0.0267, 0.7862], ["O", 0.4058, 0.4734, 0.643], ["O", 0.2932, 0.9867, 0.7218], ["Hf", 0.8388, 0.7406, 0.9377], ["O", 0.7613, 0.7947, 0.9828], ["O", 0.4472, 0.298, 0.6044], ["Hf", 0.3018, 0.1119, 0.7593], ["Hf", 0.807, 0.3443, 0.6094], ["O", 0.4614, 0.787, 0.5504], ["Hf", 0.4865, 0.1706, 0.647], ["O", 0.7893, 0.7211, 0.8419]]}, "structure_after_r2scan": {"lattice_angstrom": [[13.113, 0.0, 0.0], [0.0, 13.113, 0.0], [0.0, 0.0, 32.747]], "sites_fractional": [["In", 0.9747, 0.9616, 0.4871], ["In", 0.2113, 0.2084, 0.4844], ["In", 0.9004, 0.4944, 0.5296], ["In", 0.2721, 0.7668, 0.5008], ["In", 0.5465, 0.0152, 0.4855], ["In", 0.7465, 0.2446, 0.5123], ["In", 0.4979, 0.5102, 0.5083], ["In", 0.7691, 0.7416, 0.5047], ["Sb", 0.1088, 0.3843, 0.4598], ["Sb", 0.3812, 0.1155, 0.4478], ["Sb", 0.1242, 0.8521, 0.4454], ["Sb", 0.3815, 0.6268, 0.4517], ["Sb", 0.6176, 0.3689, 0.4587], ["Sb", 0.8726, 0.1316, 0.4538], ["Sb", 0.6463, 0.8599, 0.4453], ["Sb", 0.8707, 0.6012, 0.4529], ["In", 0.0033, 0.254, 0.4033], ["In", 0.2449, 0.9927, 0.4005], ["In", 0.9897, 0.7328, 0.4], ["In", 0.2432, 0.4915, 0.4042], ["In", 0.501, 0.2516, 0.401], ["In", 0.7551, 0.0068, 0.4004], ["In", 0.5026, 0.7523, 0.3995], ["In", 0.7381, 0.4878, 0.4022], ["Sb", 0.125, 0.125, 0.3504], ["Sb", 0.375, 0.375, 0.3504], ["Sb", 0.125, 0.625, 0.3504], ["Sb", 0.375, 0.875, 0.3504], ["Sb", 0.625, 0.125, 0.3504], ["Sb", 0.875, 0.375, 0.3504], ["Sb", 0.625, 0.625, 0.3504], ["Sb", 0.875, 0.875, 0.3504], ["In", 0.0, 0.0, 0.3003], ["In", 0.25, 0.25, 0.3003], ["In", 0.0, 0.5, 0.3003], ["In", 0.25, 0.75, 0.3003], ["In", 0.5, 0.0, 0.3003], ["In", 0.75, 0.25, 0.3003], ["In", 0.5, 0.5, 0.3003], ["In", 0.75, 0.75, 0.3003], ["Sb", 0.125, 0.375, 0.2503], ["Sb", 0.375, 0.125, 0.2503], ["Sb", 0.125, 0.875, 0.2503], ["Sb", 0.375, 0.625, 0.2503], ["Sb", 0.625, 0.375, 0.2503], ["Sb", 0.875, 0.125, 0.2503], ["Sb", 0.625, 0.875, 0.2503], ["Sb", 0.875, 0.625, 0.2503], ["In", 0.0, 0.25, 0.2002], ["In", 0.25, 0.0, 0.2002], ["In", 0.0, 0.75, 0.2002], ["In", 0.25, 0.5, 0.2002], ["In", 0.5, 0.25, 0.2002], ["In", 0.75, 0.0, 0.2002], ["In", 0.5, 0.75, 0.2002], ["In", 0.75, 0.5, 0.2002], ["Sb", 0.125, 0.125, 0.1502], ["Sb", 0.375, 0.375, 0.1502], ["Sb", 0.125, 0.625, 0.1502], ["Sb", 0.375, 0.875, 0.1502], ["Sb", 0.625, 0.125, 0.1502], ["Sb", 0.875, 0.375, 0.1502], ["Sb", 0.625, 0.625, 0.1502], ["Sb", 0.875, 0.875, 0.1502], ["In", 0.0016, 0.0029, 0.0988], ["In", 0.2373, 0.2611, 0.101], ["In", 0.9988, 0.4965, 0.0996], ["In", 0.2494, 0.7571, 0.0983], ["In", 0.4942, 0.0027, 0.0992], ["In", 0.7418, 0.2627, 0.0996], ["In", 0.497, 0.5066, 0.0996], ["In", 0.7488, 0.7513, 0.0994], ["Sb", 0.1083, 0.3661, 0.046], ["Sb", 0.365, 0.1383, 0.0503], ["Sb", 0.1291, 0.8915, 0.0436], ["Sb", 0.4018, 0.6595, 0.052], ["Sb", 0.6218, 0.3874, 0.045], ["Sb", 0.8863, 0.1508, 0.051], ["Sb", 0.6004, 0.8579, 0.048], ["Sb", 0.8758, 0.6261, 0.0489], ["In", 0.9881, 0.215, 0.9767], ["In", 0.231, 0.048, 0.993], ["In", 0.0344, 0.7233, 0.0021], ["In", 0.2527, 0.5169, 0.0321], ["In", 0.447, 0.3028, 0.0059], ["In", 0.7596, 0.9898, 0.0302], ["In", 0.5863, 0.7731, 0.964], ["In", 0.7137, 0.5493, 0.9974], ["Hf", 0.5786, 0.7609, 0.8492], ["O", 0.6377, 0.7149, 0.9037], ["O", 0.9336, 0.4354, 0.8784], ["O", 0.7946, 0.5471, 0.6986], ["O", 0.6456, 0.1153, 0.5148], ["Mg", 0.1181, 0.9946, 0.8161], ["Hf", 0.7505, 0.8741, 0.6338], ["O", 0.5901, 0.1492, 0.6763], ["O", 0.4242, 0.7822, 0.9535], ["O", 0.9597, 0.8244, 0.8296], ["Hf", 0.2968, 0.5695, 0.6801], ["O", 0.408, 0.2462, 0.8491], ["O", 0.5607, 0.8381, 0.6953], ["O", 0.7692, 0.2873, 0.9003], ["O", 0.9959, 0.5223, 0.5838], ["Hf", 0.6189, 0.3092, 0.8966], ["O", 0.8219, 0.3665, 0.5469], ["O", 0.4068, 0.8279, 0.8615], ["Mg", 0.8967, 0.9007, 0.5702], ["O", 0.1868, 0.4153, 0.5832], ["O", 0.3371, 0.0429, 0.9429], ["Hf", 0.814, 0.8685, 0.8336], ["O", 0.5588, 0.957, 0.5452], ["Hf", 0.3055, 0.7871, 0.5908], ["O", 0.5463, 0.5773, 0.6327], ["O", 0.8443, 0.2281, 0.8169], ["O", 0.0691, 0.0489, 0.7649], ["O", 0.8368, 0.0949, 0.744], ["Hf", 0.5244, 0.2201, 0.8036], ["O", 0.7515, 0.8887, 0.7771], ["O", 0.6121, 0.3555, 0.6337], ["O", 0.5219, 0.1255, 0.5989], ["O", 0.5887, 0.6054, 0.9651], ["Hf", 0.2863, 0.8589, 0.8205], ["Hf", 0.3298, 0.4219, 0.9344], ["O", 0.6062, 0.9411, 0.6235], ["O", 0.3876, 0.6969, 0.6984], ["O", 0.6073, 0.094, 0.824], ["O", 0.6411, 0.2144, 0.76], ["O", 0.558, 0.1727, 0.9071], ["Hf", 0.0189, 0.4725, 0.8294], ["O", 0.6686, 0.4254, 0.9362], ["O", 0.1843, 0.6523, 0.0006], ["O", 0.8327, 0.0255, 0.8218], ["Hf", 0.2399, 0.2944, 0.8386], ["Hf", 0.4124, 0.3673, 0.7367], ["O", 0.3023, 0.6596, 0.6282], ["Hf", 0.6589, 0.8047, 0.742], ["O", 0.7488, 0.9882, 0.6775], ["Hf", 0.1613, 0.022, 0.548], ["O", 0.7634, 0.7824, 0.6936], ["Hf", 0.9465, 0.1315, 0.7875], ["O", 0.6459, 0.8998, 0.8505], ["Hf", 0.4939, 0.4381, 0.6091], ["Hf", 0.061, 0.4224, 0.6273], ["O", 0.1226, 0.1311, 0.9583], ["O", 0.3935, 0.4913, 0.5593], ["Hf", 0.876, 0.9888, 0.9261], ["O", 0.5908, 0.4986, 0.5615], ["O", 0.3152, 0.3934, 0.7964], ["O", 0.9475, 0.3553, 0.9514], ["Hf", 0.1229, 0.3133, 0.737], ["O", 0.4438, 0.0284, 0.8771], ["O", 0.2461, 0.8517, 0.9384], ["Hf", 0.2883, 0.7024, 0.9595], ["O", 0.1933, 0.3885, 0.941], ["O", 0.9626, 0.1631, 0.6734], ["O", 0.1829, 0.7556, 0.8508], ["Hf", 0.7909, 0.5833, 0.8177], ["O", 0.1058, 0.3451, 0.8543], ["Hf", 0.8994, 0.0168, 0.6896], ["Hf", 0.8322, 0.422, 0.9197], ["O", 0.6393, 0.3031, 0.8363], ["O", 0.0292, 0.9519, 0.9185], ["O", 0.9437, 0.9098, 0.7272], ["O", 0.3534, 0.5919, 0.8077], ["O", 0.5542, 0.753, 0.7867], ["O", 0.6111, 0.9778, 0.7426], ["O", 0.7672, 0.9687, 0.5843], ["O", 0.7684, 0.2615, 0.662], ["Mg", 0.0852, 0.6613, 0.6919], ["O", 0.4314, 0.0308, 0.6724], ["Hf", 0.862, 0.6773, 0.7114], ["O", 0.1437, 0.5926, 0.812], ["Hf", 0.6492, 0.0719, 0.5751], ["O", 0.8734, 0.4429, 0.8025], ["O", 0.8737, 0.854, 0.5145], ["O", 0.1545, 0.5383, 0.6494], ["O", 0.7602, 0.5024, 0.6132], ["O", 0.1148, 0.2731, 0.6242], ["O", 0.5281, 0.6027, 0.8519], ["Hf", 0.9015, 0.2963, 0.6916], ["Hf", 0.5174, 0.7125, 0.6621], ["Hf", 0.6054, 0.0251, 0.884], ["O", 0.3644, 0.438, 0.9941], ["O", 0.8297, 0.8588, 0.8968], ["O", 0.8207, 0.6234, 0.5535], ["Hf", 0.1198, 0.8286, 0.9043], ["O", 0.7265, 0.2114, 0.5772], ["O", 0.0418, 0.3768, 0.6906], ["O", 0.5728, 0.42, 0.7172], ["Hf", 0.9384, 0.6652, 0.6019], ["O", 0.8304, 0.7697, 0.6021], ["O", 0.0978, 0.5298, 0.8818], ["Hf", 0.3983, 0.9105, 0.9171], ["Hf", 0.6374, 0.2865, 0.694], ["O", 0.239, 0.8814, 0.6304], ["O", 0.105, 0.4268, 0.778], ["O", 0.9188, 0.9264, 0.6374], ["O", 0.2554, 0.3994, 0.7211], ["O", 0.4407, 0.8085, 0.6237], ["Hf", 0.387, 0.1585, 0.9018], ["O", 0.2393, 0.89, 0.5459], ["O", 0.4564, 0.2872, 0.6884], ["O", 0.7368, 0.5263, 0.8713], ["Hf", 0.2702, 0.5443, 0.5871], ["Hf", 0.6712, 0.5314, 0.7305], ["Hf", 0.2573, 0.2741, 0.5935], ["Hf", 0.2201, 0.6008, 0.8729], ["O", 0.2325, 0.1766, 0.5498], ["O", 0.7507, 0.0598, 0.9013], ["O", 0.6348, 0.723, 0.5438], ["Mg", 0.325, 0.931, 0.674], ["O", 0.4985, 0.3766, 0.7903], ["O", 0.1949, 0.2225, 0.7878], ["O", 0.3297, 0.5833, 0.9241], ["O", 0.5521, 0.922, 0.9279], ["Hf", 0.7583, 0.3392, 0.792], ["O", 0.6877, 0.4869, 0.7883], ["O", 0.9535, 0.6479, 0.662], ["O", 0.9956, 0.6902, 0.7457], ["O", 0.1858, 0.1857, 0.7104], ["Hf", 0.6093, 0.5554, 0.9051], ["Mg", 0.836, 0.1715, 0.8738], ["O", 0.3466, 0.7899, 0.7746], ["O", 0.759, 0.6649, 0.7608], ["Hf", 0.678, 0.6098, 0.5886], ["O", 0.2404, 0.6695, 0.5534], ["O", 0.9471, 0.1338, 0.917], ["Hf", 0.236, 0.5149, 0.771], ["O", 0.8181, 0.5698, 0.9446], ["O", 0.1267, 0.0415, 0.6087], ["O", 0.1694, 0.6856, 0.9205], ["Hf", 0.4321, 0.6756, 0.758], ["Hf", 0.0995, 0.0854, 0.8976], ["O", 0.8528, 0.9666, 0.9814], ["O", 0.981, 0.2525, 0.7502], ["O", 0.2741, 0.0061, 0.8018], ["O", 0.0413, 0.773, 0.5966], ["O", 0.4021, 0.1966, 0.7623], ["O", 0.9431, 0.6173, 0.8258], ["Hf", 0.0793, 0.8934, 0.6323], ["O", 0.5097, 0.4303, 0.8888], ["O", 0.3882, 0.5273, 0.7352], ["O", 0.1318, 0.0728, 0.4923], ["Hf", 0.0485, 0.7217, 0.8018], ["O", 0.0211, 0.9693, 0.5498], ["O", 0.6389, 0.7473, 0.6224], ["O", 0.9138, 0.3633, 0.6335], ["Hf", 0.5813, 0.9977, 0.6815], ["O", 0.1376, 0.8511, 0.7853], ["O", 0.1767, 0.9512, 0.8697], ["O", 0.5755, 0.651, 0.7205], ["O", 0.7751, 0.3448, 0.7309], ["O", 0.9804, 0.753, 0.941], ["Hf", 0.1242, 0.1404, 0.6559], ["O", 0.067, 0.0059, 0.6796], ["O", 0.1983, 0.6111, 0.7258], ["O", 0.235, 0.1744, 0.8814], ["Hf", 0.5459, 0.8282, 0.5739], ["Hf", 0.0972, 0.915, 0.7295], ["O", 0.282, 0.167, 0.6372], ["O", 0.3037, 0.446, 0.869], ["Hf", 0.4353, 0.4692, 0.8344], ["Mg", 0.0653, 0.402, 0.9124], ["O", 0.4021, 0.28, 0.9412], ["O", 0.1051, 0.809, 0.6838], ["O", 0.0317, 0.1017, 0.8426], ["Hf", 0.7115, 0.0501, 0.7782], ["O", 0.3595, 0.4742, 0.6389], ["O", 0.2448, 0.9826, 0.7194], ["Hf", 0.8301, 0.7233, 0.93], ["O", 0.7508, 0.7615, 0.9747], ["O", 0.4069, 0.3007, 0.602], ["Hf", 0.2705, 0.1086, 0.7557], ["Hf", 0.767, 0.3483, 0.6079], ["O", 0.416, 0.788, 0.5465], ["Hf", 0.4423, 0.1751, 0.6442], ["O", 0.7392, 0.7259, 0.8363]]}, "definitions": "The barrier for holes is the channel's valence edge less the insulator's, and that for electrons is the insulator's conduction edge less the channel's. By our own rule, the glass's valence edge passes over one filled level for every 20 anions, which in oxides usually puts it 0.2 to 0.7 eV under the highest, and with nitrogen can put it further. Its conduction edge passes over up to as many empty levels that are spread over fewer than ten atoms.", "notes_on_the_results": {"caveats": ["The channel has next to no gap in this calculation, and any that the real one has would lower the barrier for electrons."]}, "run_times": ["r²SCAN and HSE06 on the channel's crystal in our DFT code (8 atoms): 59 s on 16 vCPUs (AMD EPYC).", "melt, quench and vibrations of the glass with PET-MAD, 6 runs (104 atoms): 1,799 to 2,653 s each on 4 vCPUs (AMD EPYC).", "r²SCAN relaxation of the glass in our DFT code, 6 runs (104 atoms): 200 to 712 s each on 16 vCPUs (AMD EPYC).", "levels of the glass in our DFT code, once with HSE06 and twice with dielectric-dependent PBE0, 6 runs (104 atoms): 451 to 629 s each on 16 vCPUs (AMD EPYC).", "melt and quench of the insulator on the channel with PET-MAD, 10 runs (277 atoms): 995 to 1,517 s each on 16 vCPUs (AMD EPYC).", "r²SCAN relaxation of the stack in our DFT code, 10 runs (277 atoms): 444 to 1,409 s each on 16 vCPUs (AMD EPYC, Intel Xeon)."]}